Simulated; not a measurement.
{"fragment": "Al(acac)I", "formula": "AlC5H7O2I", "abbreviations": {"acac": "acetylacetonate, C5H7O2"}, "face": "Ni₂Al₃(10-11)", "about": "Part of a network of reactions for the thermal atomic layer deposition of Ni2Al3 on itself. The slab was cut from the crystal at rev-vdW-DF2's lattice (a = 4.023, c = 4.895 Å), and is 8.5 Å thick, with its lowest 56% of atoms held and Al outermost. In rev-vdW-DF2 it had the lowest surface energy of 27 endings of 9 low-index faces that aren't polar, each in its smallest cell, at chemical potentials midway between those of the film's equilibria with its two neighbouring solids. In rev-vdW-DF2's tests of this slab with Cl, CO and an adatom, a finer k-mesh than the energies' moved an energy of adsorption by up to 0.01 eV (0.9%), a wider cell (where the site was the same) by 0.01 eV (0.9%), and more held layers by 0.04 eV (2.9%), where the percentages are of those energies' mean size.", "method": "Plane-wave PAW DFT. rev-vdW-DF2 made the structures and vibrations, from starts that learned potentials proposed, and r²SCAN+rVV10, optB88-vdW and RPBE are single points on those structures. optB88-vdW is close kin to rev-vdW-DF2, so their agreement shows little, and RPBE has no dispersion, so it binds large fragments too weakly. A star marks what is adsorbed. Each fragment is alone in its cell on a clean face, where a film that grows is crowded and rough. Energies are electronic, with no zero-point energy unless they say so. The slab is Al60Ni30, with its lowest 50 atoms held, in a cell of 1.21 nm² by 27.5 Å, with a dipole correction. Its k-mesh is 2×2 shifted for structures and 3×3 for energies, which are extrapolated from a Gaussian smearing of 0.2 eV. Each energy had a search for lower electronic states. rev-vdW-DF2's also tested for a magnet, and the other methods have spin only where it found one. Free molecules and solids were relaxed in rev-vdW-DF2 too, in cells and meshes of their own, and each method has one cutoff for them and the slab. Atoms count as bonded within 1.22 times the sum of their covalent radii plus 0.1 Å, and hollows of different stacking aren't told apart. Wavenumbers are with the slab held still, so by the reduced mass the stretch of a bond to one of its atoms is too low, by up to about half where that atom is much the lighter.", "search": "The learned potential PET-MAD relaxed 112 starts, which were made by docking it at random sites. It then tried 96 changes to the lowest. Another learned potential relaxed 144 more starts. DFT relaxed 5 of the proposed structures.", "known_errors": ["Against 9 binding energies of H, O and small molecules on Ru, Rh and Ir, derived from measurements, the mean absolute error was 0.33 eV (29% of the mean size) in rev-vdW-DF2, 0.49 (43%) in r²SCAN+rVV10, 0.33 (29%) in optB88-vdW and 0.29 (25%) in RPBE. In rev-vdW-DF2, all of them were too strong. RPBE's error is mostly that of NH₃ and two alkanes, which it binds too weakly or not at all. In rev-vdW-DF2, 7 differences between them of over 0.2 eV (0.61 on average) were 25% off, and 100% had the right sign. So rev-vdW-DF2 missed our pass mark (0.2 eV and 25%, with differences under 50% off and 85% right in sign). Trends between faces are barely tested. No measured case had a halogen, a precursor or a large ligand, or was on Mo or a compound.", "In all 26 whole reactions that were checked against tabulated enthalpies (of metal halides, carbonyls and RuO₄), all four methods put the way from the gaseous precursor to the film too far uphill, by a mean 1.6 to 1.9 eV a molecule (47% to 57% of the mean size). Their spread doesn't show this error, and how it's shared among the steps is unknown.", "A random 75 early fragments were searched again, about three times as hard and from another seed. In rev-vdW-DF2 that found a state over 0.1 eV lower (3% of a mean formation energy) in 6 of them, by at most 0.8 eV. The larger ones among them had had about 50 to 65 starts on PET-MAD, where later ones have 112."], "first_starts_that_became_something_else_on_PET-MAD": {"Al(acac)* + I*": 21, "Al(cyclo[C(CH3)(O)C(CH3)(O)CH])I*": 1}, "formation_energy_eV": {"reaction": "Al(solid) + 5 CH4(g) + 2 H2O(g) + HI(g) → Al(acac)I* + 9 H2(g)", "rev-vdW-DF2": 0.09, "r²SCAN+rVV10": 0.48, "optB88-vdW": -0.45, "RPBE": 2.84, "range": "3.29 eV, 341% of their mean size (0.93 eV without RPBE)", "signs": "differ"}, "in_rev-vdW-DF2": {"bonded": "C to 1 Al (×2); O to 1 Al (×2)", "bonds_to_the_slab_Å": {"C6–Al(s)": [2.08], "O7–Al(s)": [1.84], "C10–Al(s)": [2.1], "O15–Al(s)": [1.84]}, "own_bonds_Å": {"Al1–C6": 2.46, "C2–C6": 1.51, "Al1–O7": 1.82, "C6–O7": 1.58, "Al1–C8": 1.99, "C6–C8": 1.52, "Al1–C10": 2.45, "C8–C10": 1.52, "C10–C11": 1.51, "Al1–O15": 1.82, "C10–O15": 1.59, "Al1–I16": 2.52}, "bader_charge_e": -2.38, "bader_charges_e": {"Al1": 2.25, "C2": 0.02, "C6": -0.26, "O7": -1.41, "C8": -0.55, "C10": -0.26, "C11": 0.02, "O15": -1.41, "I16": -0.75}, "work_function_eV": {"clean": 3.87, "with_it": 4.08}, "largest_move_of_a_slab_atom_Å": 0.25, "poses_and_their_eV_above_it_on_the_structures_mesh": [["C to 1 Al (×2); O to 1 Al (×2)", 0.0], ["Al to 2 Al; C to 1 Al; O to 1 Al (×2)", 0.02], ["Al to 3 Al; C to 1 Al; O to 1 Al (×2)", 0.16], ["Al to 2 Al; C to 1 Al (×2); O to 1 Al; I to 1 Al", 0.2], ["Al to 4 Al and 1 Ni; C to 1 Al; O to 1 Al (×2)", 0.21]], "structure_Å": "Al1 0.00 0.00 2.96; C2 2.77 -1.90 2.97; H3 2.29 -1.95 3.96; H4 2.69 -2.90 2.52; H5 3.84 -1.67 3.12; C6 2.14 -0.84 2.09; O7 0.65 -1.32 1.88; C8 1.94 0.46 2.85; H9 2.71 0.66 3.60; C10 1.52 1.71 2.07; C11 1.59 2.94 2.96; H12 1.05 3.79 2.51; H13 2.64 3.23 3.10; H14 1.15 2.75 3.95; O15 -0.03 1.45 1.85; I16 -2.26 -0.49 3.96; Al(s) 2.90 -0.73 0.16; Al(s) 0.14 -1.57 0.12; Al(s) 2.26 1.92 0.13; Al(s) -0.44 1.44 0.06"}, "run_times": ["a search for a fragment's poses with the learned potential PET-MAD (106 atoms): 2,128 s on 16 vCPUs (Intel Xeon).", "relaxations with a learned potential, and not DFT (106 atoms): 10 s on one shared H100.", "rev-vdW-DF2 relaxation of a slab, 6 runs (90 to 106 atoms): 31 to 157 s each on 16 vCPUs (AMD EPYC, Intel Xeon).", "rev-vdW-DF2 single point on a slab, with a search for lower electronic states, 4 runs (90 to 106 atoms): 22 to 1,280 s each on 16 vCPUs (AMD EPYC, Intel Xeon).", "r²SCAN+rVV10 single point on a slab, with a search for lower electronic states, 2 runs (90 to 106 atoms): 209 to 364 s each on 16 vCPUs (Intel Xeon).", "optB88-vdW single point on a slab, with a search for lower electronic states, 2 runs (90 to 106 atoms): 95 to 123 s each on 16 vCPUs (Intel Xeon).", "RPBE single point on a slab, with a search for lower electronic states, 2 runs (90 to 106 atoms): 49 to 205 s each on 16 vCPUs (AMD EPYC, Intel Xeon).", "rev-vdW-DF2 force constants of an adsorbate by finite differences in the DFT code, 3 runs (106 atoms): 417 to 807 s each on 16 vCPUs (AMD EPYC)."]}